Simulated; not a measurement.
{"series": "Ag adatoms on bare faces of compounds and semiconductors", "what_changes": "the substrate", "about": "These values are gathered from the members' own records, and the series may have further members that aren't given here. A pair of members is compared in the methods that have both. The methods disagree on it if two put it in opposite orders, each by more than any stated margin, and it's otherwise too close to tell if one is within that margin. Signs are counted likewise. A percentage is null where the mean size is within the margin. Agreement between methods doesn't show that they're right.", "quantities": [{"quantity": "barrier for hopping, in the easiest direction, in eV"}, {"quantity": "barrier for hopping, in any other direction, in eV"}, {"quantity": "adsorption energy, in eV", "methods_and_checks": ["Plane-wave PAW in the DFT code. Sites and paths were searched on a learned potential that was corrected to each member's first method, and were converged in every semilocal one, while any hybrid's values are single points. An adsorption energy is from the clean slab and the free atom, and is negative where the atom binds. Against 26 measured adsorption energies of metal atoms, nearly all on metals, r²SCAN+rVV10's median error is 26% (0.53 eV; always guessing the measured median gives 15%), and it binds too strongly in 21. That misses our mark of 10%."], "members": [{"member": "bare AlN(10-10)", "note": "Its own record lists a doubt.", "r²SCAN+rVV10": -1.681, "rev-vdW-DF2": -1.438, "PBEsol": -1.577, "HSE06+D3(BJ)": -1.564}, {"member": "bare C54-TiSi₂(001)", "note": "Its own record lists a doubt, and the adatom is only metastable on the surface. A rearranged structure has an adsorption energy of -3.11 eV in r²SCAN+rVV10.", "r²SCAN+rVV10": -2.661, "rev-vdW-DF2": -2.217, "RPBE": -1.51}, {"member": "bare CoSi₂(111), ending in a Si–Co–Si trilayer", "r²SCAN+rVV10": -3.436, "rev-vdW-DF2": -2.941, "RPBE": -2.376}, {"member": "bare GaAs(110)", "note": "Its own record lists a doubt.", "r²SCAN+rVV10": -1.871, "rev-vdW-DF2": -1.616, "PBEsol": -1.883, "HSE06+D3(BJ)": -1.744}, {"member": "bare GaN(10-10)", "r²SCAN+rVV10": -1.7, "rev-vdW-DF2": -1.459, "PBEsol": -1.547, "HSE06+D3(BJ)": -1.518}, {"member": "bare Ge(100), with buckled dimers (p(2×2))", "note": "Its own record lists a doubt.", "r²SCAN+rVV10": -2.312, "rev-vdW-DF2": -2.121, "PBEsol": -2.326, "HSE06+D3(BJ)": -2.078}, {"member": "bare InAs(110)", "note": "Its own record lists a doubt.", "r²SCAN+rVV10": -1.89, "rev-vdW-DF2": -1.661, "PBEsol": -1.914, "HSE06+D3(BJ)": -1.735}, {"member": "bare InP(110)", "r²SCAN+rVV10": -1.956, "rev-vdW-DF2": -1.701, "PBEsol": -1.955, "HSE06+D3(BJ)": -1.785}, {"member": "bare MgO(100)", "r²SCAN+rVV10": -0.753, "rev-vdW-DF2": -0.57, "PBEsol": -0.629, "HSE06+D3(BJ)": -0.703}, {"member": "bare NiAl(110)", "r²SCAN+rVV10": -2.846, "rev-vdW-DF2": -2.517, "RPBE": -1.966}, {"member": "bare NiSi(010), in the setting Pnma, whose b is the shortest axis", "r²SCAN+rVV10": -3.114, "rev-vdW-DF2": -2.784, "RPBE": -2.174}, {"member": "bare RuAl(110)", "note": "Its own record lists a doubt.", "rev-vdW-DF2": -2.557, "r²SCAN+rVV10": -2.777, "RPBE": -1.997}, {"member": "bare RuO₂(110)", "note": "Its own record lists a doubt.", "rev-vdW-DF2": -1.627, "r²SCAN+rVV10": -1.717, "RPBE": -1.008}, {"member": "bare Si(100), with buckled dimers (p(2×2))", "note": "Its own record lists a doubt.", "r²SCAN+rVV10": -2.785, "rev-vdW-DF2": -2.393, "PBEsol": -2.673, "HSE06+D3(BJ)": -2.548}, {"member": "bare TaC(100)", "r²SCAN+rVV10": -1.809, "rev-vdW-DF2": -1.719, "RPBE": -1.157}, {"member": "bare TiC(100)", "r²SCAN+rVV10": -1.813, "rev-vdW-DF2": -1.648, "RPBE": -1.048}, {"member": "bare TiN(100)", "note": "Its own record lists a doubt.", "r²SCAN+rVV10": -1.54, "rev-vdW-DF2": -1.442, "RPBE": -0.964}, {"member": "bare TiN(111), ending in Ti", "note": "Its own record lists a doubt.", "rev-vdW-DF2": -3.078, "r²SCAN+rVV10": -3.228, "RPBE": -2.497}, {"member": "bare WC(0001), ending in W", "r²SCAN+rVV10": -3.107, "rev-vdW-DF2": -2.755, "RPBE": -2.175}, {"member": "bare ZrN(100)", "note": "Its own record lists a doubt.", "r²SCAN+rVV10": -2.138, "rev-vdW-DF2": -1.971, "RPBE": -1.495}, {"member": "bare anatase TiO₂(101)", "note": "Its own record lists a doubt.", "r²SCAN+rVV10": -1.282, "rev-vdW-DF2": -0.966, "PBEsol": -1.162, "HSE06+D3(BJ)": -0.91}, {"member": "bare cubic TaN(100), distorted", "note": "Its own record lists a doubt.", "rev-vdW-DF2": -1.881, "r²SCAN+rVV10": -2.02, "RPBE": -1.317}, {"member": "bare monoclinic HfO₂(-111)", "r²SCAN+rVV10": -0.984, "rev-vdW-DF2": -0.69, "PBEsol": -0.766, "HSE06+D3(BJ)": -0.812}, {"member": "bare monoclinic ZrO₂(-111)", "note": "Its own record lists a doubt.", "r²SCAN+rVV10": -0.936, "rev-vdW-DF2": -0.661, "PBEsol": -0.729, "HSE06+D3(BJ)": -0.795}, {"member": "bare rutile TiO₂(110)", "note": "Its own record lists a doubt.", "r²SCAN+rVV10": -1.074, "rev-vdW-DF2": -0.828, "PBEsol": -0.937, "HSE06+D3(BJ)": -0.706}, {"member": "bare wurtzite ZnO(10-10)", "note": "Its own record lists a doubt.", "r²SCAN+rVV10": -1.362, "rev-vdW-DF2": -1.151, "PBEsol": -1.188, "HSE06+D3(BJ)": -1.129}, {"member": "bare α-Al₂O₃(0001)", "r²SCAN+rVV10": -0.888, "rev-vdW-DF2": -0.654, "PBEsol": -0.681, "HSE06+D3(BJ)": -0.751}, {"member": "bare α-quartz SiO₂(0001), closed by siloxane bridges", "note": "Its own record lists a doubt.", "r²SCAN+rVV10": -0.226, "rev-vdW-DF2": -0.139, "PBEsol": -0.041, "HSE06+D3(BJ)": -0.259}, {"member": "bare β-Mo₂N(001)", "note": "Its own record lists a doubt.", "rev-vdW-DF2": -2.705, "r²SCAN+rVV10": -2.832, "RPBE": -1.963}, {"member": "bare β-Si₃N₄(0001)", "note": "Its own record lists a doubt.", "r²SCAN+rVV10": -2.507, "rev-vdW-DF2": -2.062, "PBEsol": -2.422, "HSE06+D3(BJ)": -2.288}, {"member": "bare θ-TaN(0001), ending in Ta", "note": "Its own record lists a doubt.", "rev-vdW-DF2": -3.148, "r²SCAN+rVV10": -3.477, "RPBE": -2.589}], "agreement": {"margin": 0.02, "all methods": {"on_each_member's_sign": {"agree": 31, "disagree": 0}, "on_each_pair's_order": {"agree": 439, "disagree": 11, "too_close_to_tell": 15}}, "rev-vdW-DF2 against r²SCAN+rVV10": {"on_each_member's_sign": {"agree": 31, "disagree": 0}, "on_each_pair's_order": {"agree": 446, "disagree": 6, "too_close_to_tell": 13}, "mean_difference": 0.246, "mean_absolute_difference_as_percent_of_the_mean_size": 12.2, "mean_absolute_difference_in_changes_between_members_as_percent_of_their_mean_size": 12.5}, "PBEsol against r²SCAN+rVV10": {"on_each_member's_sign": {"agree": 16, "disagree": 0}, "on_each_pair's_order": {"agree": 118, "disagree": 0, "too_close_to_tell": 2}, "mean_difference": 0.111, "mean_absolute_difference_as_percent_of_the_mean_size": 7.8, "mean_absolute_difference_in_changes_between_members_as_percent_of_their_mean_size": 11.8}, "HSE06+D3(BJ) against r²SCAN+rVV10": {"on_each_member's_sign": {"agree": 16, "disagree": 0}, "on_each_pair's_order": {"agree": 113, "disagree": 3, "too_close_to_tell": 4}, "mean_difference": 0.18, "mean_absolute_difference_as_percent_of_the_mean_size": 12.2, "mean_absolute_difference_in_changes_between_members_as_percent_of_their_mean_size": 13.9}, "RPBE against r²SCAN+rVV10": {"on_each_member's_sign": {"agree": 15, "disagree": 0}, "on_each_pair's_order": {"agree": 98, "disagree": 3, "too_close_to_tell": 4}, "mean_difference": 0.819, "mean_absolute_difference_as_percent_of_the_mean_size": 31.9, "mean_absolute_difference_in_changes_between_members_as_percent_of_their_mean_size": 23.9}}}]}